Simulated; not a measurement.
{"formula": "La9Sb16Br3", "space_group": "P6_3/m", "property": "refractive index and optical absorption", "method": {"name": "r²SCAN+rVV10 by independent particles, moved to HSE06's gap, without excitons, local fields, phonons or spin–orbit coupling", "program": "dft", "known_error": "In our tests on 54 crystals with direct gaps over 1.2 eV, it missed the refractive index measured below the gap by 3% on average, while Abbe numbers were about a quarter too high, and absorption near the edge was often only half the measured."}, "notes": ["If p, d or f levels of Sb form a band edge, spin–orbit coupling mixes them, which can brighten a weak or forbidden transition, though not one that parity forbids, and can shrink the spread between polarisations. r²SCAN+rVV10 misplaces the f levels of La, so the transitions from or to them are unreliable.", "Coordinates of k are in the reciprocal axes of the conventional cell."], "caution": "The crystal's structure or ground state is in some doubt; see the notes after the results.", "values": {"refractive_index_at_long_wavelengths": 6.02, "electronic_permittivity": 36.2, "refractive_index_at_589_nm": 2.66, "refractive_index_at_589_nm_by_polarisation": {"across c": 2.67, "along c": 2.69}, "birefringence_at_long_wavelengths": 2.519, "birefringence_at_589_nm": 0.019, "abbe_number": null, "onset_of_direct_absorption_at_1_per_μm_eV": 0.43, "onset_above_band_gap_eV": 0.03, "onset_of_direct_absorption_at_10_per_μm_eV": 0.75, "direct_absorption_at_589_nm_per_μm": 78, "efficiency_of_an_ideal_solar_cell_0.5_μm_thick_by_direct_absorption_percent": 9.8}, "structure": {"cell": {"a": 21.373, "c": 4.32}, "sites": [["La", "6h", 0.0068, 0.4006, 0.25], ["La", "6h", 0.0936, 0.2449, 0.25], ["La", "6h", 0.5416, 0.2328, 0.25], ["Sb", "2c", "1/3", "2/3", 0.25], ["Sb", "6h", 0.0119, 0.7263, 0.25], ["Sb", "6h", 0.1034, 0.5865, 0.25], ["Sb", "6h", 0.1775, 0.4278, 0.25], ["Sb", "6h", 0.357, 0.1319, 0.25], ["Sb", "6h", 0.5083, 0.3711, 0.25], ["Br", "6h", 0.1478, 0.0504, 0.25]], "relaxed_in": "r²SCAN+rVV10", "starting_structure": "a measured one from the Crystallography Open Database"}, "ground_state": {"method": "r²SCAN+rVV10", "program": "dft", "energy_above_hull_meV_per_atom": 0, "magnetic_order": "none"}, "notes_on_the_results": {"notes": ["Every transition is moved up by 0.15 eV, which makes the least direct gap 0.42 eV, as in HSE06. That is also its band gap, to within 0.02 eV.", "The transition across r²SCAN+rVV10's least direct gap, at a point near k = (0.22, 0, 0), is weak: its Kane energy 2|p|²/m is 0.08 eV, as a mean over polarisations (0.00 across c and 0.25 along c). That is summed over the 2 transitions within about 0.03 eV of the lowest. The first transition at that point whose mean Kane energy is 1 eV or more lies 0.20 eV higher.", "Some polarisation reaches 1 per μm at 0.42 eV, and at 0.56 eV all of them do, a spread of 0.14 eV. By axis, it is first reached at 0.56 eV across c and 0.42 eV along c.", "Up to 7 eV, the mean ε₂, smoothed by 0.1 eV, has a peak of 41 at 1.2 eV.", "Light of 589 nm lies above the direct gap, so the index there is the real part of a complex one, which we haven't tested and which can change fast with the wavelength. The mean index doesn't rise from 656 nm to 486, where it is 3.53 and 2.55, so it has no Abbe number.", "Sunlight (AM1.5G) offers 66.9 mA/cm² above the band gap of 0.40 eV, of which a film 500 nm thick on a mirror, with no reflection at its front, absorbs 66.8. With only the radiative loss of a perfect absorber with that gap, a film's efficiency would be 9.8%.", "The onsets share the error of HSE06's gap. In our tests on 27 semiconductors to which it gave under 1 eV, HSE06 missed the measured gap by 0.2 eV on average.", "The remaining notes are on the crystal's structure and ground state.", "The ground state's band edges weren't searched for again with spin–orbit coupling, so its gap with that may be too wide.", "In r²SCAN+rVV10, a gap as narrow as this crystal's is often half the real one, or less."]}, "run_times": {"this_property": ["HSE06 single point with band energies, 2 runs (56 atoms, 4 k-points): 3.0 min (bands at 3 k-points) and 11 min (bands at 13 k-points) on 32 vCPUs (Intel Xeon).", "r²SCAN+rVV10 single point with independent-particle optics (56 atoms, 32 k-points, 872 bands, k·p interpolation between the k-points): 5.2 min on 16 vCPUs (Intel Xeon).", "r²SCAN+rVV10 single point with independent-particle optics (56 atoms, 32 k-points, 1 k-point for the optics, 288 empty bands): 5.3 min on 16 vCPUs (Intel Xeon).", "Together these used 10 vCPU-hours."]}}